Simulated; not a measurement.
{"formula": "Ba6RhP2Cl3", "space_group": "C2/m", "property": "effective masses", "method": {"name": "r²SCAN+rVV10 without spin–orbit coupling or phonons, as the bare bands' conductivity masses, averaged over each edge's carriers at 300 K", "program": "The DFT code and BoltzTraP2 26.3.1"}, "notes": ["A carrier's mass is the harmonic mean over directions.", "The distance to the next band is the least at one k-point, among the states within 0.1 eV of the edge.", "Coordinates of k are in the reciprocal axes of the conventional cell.", "The remaining notes are on the crystal's structure and ground state.", "In our tests on compounds of Rh, Ir, Pd, Pt or Au with oxygen or a halogen, the gap in r²SCAN+rVV10 was typically 30 to 50% narrower than HSE06's, which may itself be too wide."], "caution": "Some of these results are doubtful; see the notes after them.", "structure": {"cell": {"a": 7.916, "b": 13.711, "c": 7.948, "beta": 109.4}, "sites": [["Ba", "4i", 0.2504, 0, 0.7789], ["Ba", "8j", 0.2364, 0.1623, 0.2223], ["Rh", "2a", 0, 0, 0], ["P", "4g", 0, 0.3333, 0], ["Cl", "2d", 0, 0.5, 0.5], ["Cl", "4h", 0, 0.1678, 0.5]], "relaxed_in": "r²SCAN+rVV10", "starting_structure": "a calculated one from the Alexandria database"}, "values": {"electron_mass_mₑ": 2.8, "electron_masses_by_direction_mₑ": {"at 6° from the normal to the bc plane": 2.1, "at 6° from c": 3.2, "along b": 3.5}, "electron_density_of_states_mass_mₑ": 4.9, "effective_density_of_conduction_states_at_300_K_per_cm3": 2.8e+20, "conduction_bottom_at": "near k = (0.44, 0, −0.64)", "distance_to_the_next_conduction_band_eV": 0.06, "hole_mass_mₑ": 6.8, "hole_masses_by_direction_mₑ": {"at 12° from [10−1]": 4.3, "along b": 6.6, "at 12° from [101]": 18}, "hole_density_of_states_mass_mₑ": 13, "effective_density_of_valence_states_at_300_K_per_cm3": 1.1e+21, "valence_top_at": "zone-boundary point k = (0, 1, 0.5)", "distance_to_the_next_valence_band_eV": 0.01}, "ground_state": {"method": "r²SCAN+rVV10", "program": "dft", "energy_above_hull_meV_per_atom": 0, "magnetic_order": "none"}, "notes_on_the_results": {"notes": ["HSE06 puts the valence top near k = (0.55, 0.21, 0.09), so the holes' masses may differ from these."], "on_the_method": {"known_error": "We have no test on bands as narrow as its holes', whose masses depend strongly on the functional, and whose real carriers often hop as small polarons."}}, "run_times": {"this_property": ["r²SCAN+rVV10 single point with band energies, 5 runs (12 atoms, 3×3×3 k-mesh): from 11 s (bands at 46 k-points) to 89 s (bands at 320 k-points) on 16 vCPUs (Intel Xeon), summing to 3.1 min.", "r²SCAN+rVV10 single point with band energies (12 atoms, 3×3×3 k-mesh, bands at 2 k-points): 16 s on 4 vCPUs (Intel Xeon).", "BoltzTraP2, band interpolation and Boltzmann transport (12 atoms, 12 bands, 563 irreducible k-points): 7 s on 4 vCPUs (AMD EPYC).", "Together these used 51 vCPU-minutes."]}}